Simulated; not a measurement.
{"property": "core-level binding energies and their shifts (XPS)", "surface": "bare Ge(100), with buckled dimers (p(2×2))", "species": "W(CO)6 (hexacarbonyltungsten), after a reaction on the surface. It is split into C5O5W (bonded to the surface's Ge) and CO (bonded to the surface's Ge). Within the adsorbate 1 W–C bond opened.", "structure_from": "r²SCAN+rVV10 in our DFT code relaxed it, after a search with a learned potential. That search was for the whole adsorbate and met this product on the way, so other products may lie lower, and the barrier to it wasn't calculated. In that functional it lies at -1.09 eV from the clean slab and the free adsorbate.", "series": ["Core levels of the products of the adsorption of the metal carbonyls on bare Ge(100), with buckled dimers (p(2×2)), changing the metal", "Core levels of the products of the adsorption of compounds of W on bare Ge(100), with buckled dimers (p(2×2)), changing the ligands", "Core levels of the products of the adsorption of W(CO)6 on the bare (100) faces of group IV, changing the crystal", "Core levels of the products of the adsorption of W(CO)6 on Ge(100), changing how the surface is ended"], "slab": "The slab was cut from the bulk crystal, with 7 atomic layers and an H-capped back. The lowest 2 layers and their H are held. Here its cell has 56 Ge, 16 H, W, 6 C and 6 O in all, on 1.28 nm², which makes 0.78 of the added species per nm². The p(2×2) buckling stands in for the real face's closely related c(4×2).", "definition": "A binding energy is the energy that takes one electron out of that atom's core shell, with the other electrons relaxed and the nuclei held, as in the main line of an X-ray photoelectron spectrum (XPS). It counts from the clean face's vacuum level, with the substrate's own lines held where they are on the clean face, as spectra are aligned in practice. A measured spectrum counts from the sample's Fermi level, and so lies several eV lower, so it's the distances between the lines here, the substrate's included, that compare with one. A shift is this line less the other, so that a positive one is a higher binding energy. Its initial-state part is the change in the depth of the shell's Kohn–Sham level without a hole, and its final-state part is the rest, which is negative where the hole is better screened. Satellites, multiplets and vibrations are left out.", "method": "Plane-wave PAW DFT in VASP 6.6.1, in r²SCAN, HSE06 and PBEsol, all on that one structure, with a cutoff of 450 eV, real-space projectors, Gaussian smearing of 0.05 eV, a shifted 2×2 mesh, and the Coulomb kernel cut off across the vacuum. The PAW files are Ge_d, H, W_sv_GW, C and O. Each energy is the difference of two self-consistent total energies, with and without the hole (ΔSCF). The hole is spherical and has no spin, and the rest of the core is frozen. The runs have no spin. The electron leaves the slab. Our own classical correction turns the thin slab, with a hole in every cell, into a thick solid with one hole. It treats the hole as a charge in a layered dielectric (after Komsa and Pasquarello, Phys. Rev. Lett. 110, 095505, 2013), whose permittivity is the slab's own answer to a field in r²SCAN. With a hole the bands' fillings are held, with few or no empty bands, so VASP's warnings of too few bands and of their order are expected. The energy is minimised until a step gains under 3 meV, or for at most 16 steps (twice, if those still gain over 30), in PBEsol from the ground state's orbitals, and then in each other functional from the last one's. That aims at the state which grows out of the ground state, though where the hole pulls an empty level down, electrons can drift into it. Ge's 3d shell is in the valence, so a hole in its 3p shell stands in for one in 3d. HSE06 took one point of that mesh, plus r²SCAN's change from there to the whole mesh. Charges are Bader's, from critic2, and count the hole's own. They're only a rough guide to a shift, since a hole makes its atom's basin swell, and the border between two atoms of one element moves easily. So a species' gain of Bader electrons overstates what the hole draws from the slab, most of all where its atom is bonded to the surface. A bond here is a distance within about 0.4 Å of the sum of two covalent radii.", "scale": "The calculation gives only differences, so each functional is made to match one measured line of each element, which no shift depends on: W 4f7/2 at 31.4 eV from the Fermi level in tungsten (as given by the X-Ray Data Booklet), with HSE06 made to match r²SCAN on a smaller cell of it; C 1s at 290.84 eV in CH4 gas (as given by Wang and Chong, 2025); O 1s at 539.9 eV in H2O gas (as given by Ozaki et al., 2016); Ge 3d5/2 at 36.85 eV in GeH4 gas (our estimate from the unresolved doublet's 36.9 eV in Perry and Jolly, 1973, on a later calibration).", "known_errors": "Our lab check was on bare and ended faces of Si, Ge, diamond and SiC, small organic molecules on Si and Ge, and bare III–V faces. r²SCAN missed 31 measured shifts between two lines of one element in one sample by 0.12 eV on average, or 25% of their mean size (HSE06 by 0.12 eV and PBEsol by 0.14 eV), and by 0.6 at most, and had the right sign in 24 of the 25 of 0.2 eV or more. It missed 6 distances between lines of unlike elements by 0.17 eV on average, or 0.06% (HSE06 by 0.16 eV and PBEsol by 0.24 eV), and by 0.3 at most. In a change of those from one species or surface to another it missed by 0.23 eV, or 25% of the changes' mean size. That met our own marks. It had no case like this one, with such a species on this sort of substrate, so these values' errors may be larger. A transition metal's own line in a compound is less sure: r²SCAN missed 6 measured shifts of Ti, Cr, Fe and Co between gases by 0.45 eV on average, or 18% (HSE06 by 0.30 eV). The scale of W is set in a metallic crystal, and carries over to other materials less well. On such scales r²SCAN's binding energies of gases were off from measurements by -0.1 to +0.1 eV for Sn, -1.2 to -0.3 eV for Ti, -1.1 to -0.3 eV for Cr, +0.3 to +0.4 eV for Fe and +0.2 to +0.9 eV for Co (at most 0.3%), and no other element was tested. A distance between such a line and another element's has that error too, and shifts between like compounds should be surer. On the molecules by which we chose the PAW files, r²SCAN's shifts differed on average from those of all-electron PySCF, whose whole core relaxes, by 0.07 eV for W (1%; 4 molecules; 0.03 eV in the final-state part alone), 0.05 eV for C (1%; 10 molecules; 0.03 eV in the final-state part alone), 0.03 eV for O (2%; 8 molecules; 0.05 eV in the final-state part alone) and 0.04 eV for Ge (1%; 5 molecules; 0.10 eV in the final-state part alone). In tests on a few insulators and semiconductors, a line moved by 0.03 eV on average and 0.16 at most with the holes twice as far apart, at the same coverage (21 holes, in PBEsol); by 0.03 eV on average and 0.10 at most with a thicker slab (9 holes, in PBEsol); by 0.01 eV on average and 0.08 at most with a finer k-mesh (15 holes, in PBEsol); by 0.03 eV on average and 0.13 at most with a cutoff of 600 eV and exact projectors (9 holes, in r²SCAN). No shift of a surface species from a free molecule was checked against measurements, and such a one also has the error of the face's vacuum level. The lines are for this coverage, and include the field of the species in the other cells. In three PBEsol tests outside metals, a quarter of the coverage moved a line by 0.14 to 0.37 eV, or 14 to 27% of the species' change to the vacuum level. A line also depends on its structure: bonds 0.02 Å shorter moved one molecule's Hf 4f by 0.22 eV.", "substrate": {"about": "Its own lines are of a hole on one atom near the clean slab's middle, which is only 4 Å under its outermost atoms, moved by their initial-state shifts to the mean of that element's atoms there.", "binding_energy_eV": {"Ge 3d5/2": {"r²SCAN": 33.8, "HSE06": 33.82, "PBEsol": 33.82}}, "standard_deviation_of_those_atoms'_levels_in_r²SCAN_eV": {"Ge": 0.07}, "electronic_permittivity_in_the_slab's_middle_in_r²SCAN": 15.6, "change_of_the_vacuum_level_from_the_clean_face's_in_r²SCAN_eV": 0.49}, "lines": [{"line": "W 4f7/2", "atom": "W1", "which_is": "W in C5O5W, bonded to 5 C, and to Ge of the surface", "atoms_like_it_with_itself": 1, "bond_lengths_ang": {"C": [2.0, 2.01, 2.03, 2.03, 2.04], "surface Ge": [2.64]}, "height_over_the_clean_face's_outermost_heavy_atom_ang": 2.2, "binding_energy_eV": {"r²SCAN": 35.89, "HSE06": 35.63, "PBEsol": 35.78}, "in_r²SCAN": {"bader_charge_without_and_with_the_hole_e": [1.42, 1.1], "species'_gain_of_bader_electrons_with_the_hole": 0.4, "correction_for_the_hole's_images_already_included_eV": 2.75}}, {"line": "C 1s", "atom": "C2", "which_is": "C in CO, bonded to O, and to Ge of the surface", "atoms_like_it_with_itself": 1, "bond_lengths_ang": {"O": [1.14], "surface Ge": [1.97]}, "height_over_the_clean_face's_outermost_heavy_atom_ang": 1.0, "doubt": "Its energy was slow to settle, probably as electrons drifted into a level that the hole pulls down. So every functional's value may include some or all of that transfer, and a measured line may be split, or lie higher. ", "binding_energy_eV": {"r²SCAN": 291.45, "HSE06": 291.94, "PBEsol": 291.23}, "in_r²SCAN": {"bader_charge_without_and_with_the_hole_e": [0.92, 0.24], "species'_gain_of_bader_electrons_with_the_hole": 0.84, "correction_for_the_hole's_images_already_included_eV": 2.33}}, {"line": "O 1s", "atom": "O3", "which_is": "O in C5O5W, bonded to C", "atoms_like_it_with_itself": 1, "bond_lengths_ang": {"C": [1.15]}, "height_over_the_clean_face's_outermost_heavy_atom_ang": 5.1, "doubt": "Its energy was slow to settle, probably as electrons drifted into a level that the hole pulls down. So every functional's value may include some or all of that transfer, and a measured line may be split, or lie higher. ", "binding_energy_eV": {"r²SCAN": 537.19, "HSE06": 537.15, "PBEsol": 537.16}, "in_r²SCAN": {"bader_charge_without_and_with_the_hole_e": [-1.14, -0.68], "species'_gain_of_bader_electrons_with_the_hole": 0.32, "correction_for_the_hole's_images_already_included_eV": 2.93}}, {"line": "O 1s", "atom": "O4", "which_is": "O in C5O5W, bonded to C", "atoms_like_it_with_itself": 4, "bond_lengths_ang": {"C": [1.15]}, "height_over_the_clean_face's_outermost_heavy_atom_ang": 1.7, "binding_energy_eV": {"r²SCAN": 537.58, "HSE06": 537.55, "PBEsol": 537.51}, "in_r²SCAN": {"bader_charge_without_and_with_the_hole_e": [-1.18, -0.73], "species'_gain_of_bader_electrons_with_the_hole": 0.3, "range_of_the_like_atoms'_initial-state_shifts_from_this_one_eV": [0.0, 0.11], "correction_for_the_hole's_images_already_included_eV": 2.7}}, {"line": "C 1s", "atom": "C5", "which_is": "C in C5O5W, bonded to O and W", "atoms_like_it_with_itself": 5, "bond_lengths_ang": {"O": [1.15], "W": [2.03]}, "height_over_the_clean_face's_outermost_heavy_atom_ang": 2.0, "doubt": "Its energy was slow to settle, probably as electrons drifted into a level that the hole pulls down. So every functional's value may include some or all of that transfer, and a measured line may be split, or lie higher. ", "binding_energy_eV": {"r²SCAN": 291.08, "HSE06": 291.41, "PBEsol": 291.01}, "in_r²SCAN": {"bader_charge_without_and_with_the_hole_e": [0.8, 0.24], "species'_gain_of_bader_electrons_with_the_hole": 0.36, "range_of_the_like_atoms'_initial-state_shifts_from_this_one_eV": [-0.3, 0.1], "correction_for_the_hole's_images_already_included_eV": 2.72}}, {"line": "O 1s", "atom": "O6", "which_is": "O in CO, bonded to C", "atoms_like_it_with_itself": 1, "bond_lengths_ang": {"C": [1.14]}, "height_over_the_clean_face's_outermost_heavy_atom_ang": 1.7, "doubt": "Its energy was slow to settle, probably as electrons drifted into a level that the hole pulls down. So every functional's value may include some or all of that transfer, and a measured line may be split, or lie higher. ", "binding_energy_eV": {"r²SCAN": 538.23, "HSE06": 538.37, "PBEsol": 538.07}, "in_r²SCAN": {"bader_charge_without_and_with_the_hole_e": [-1.08, -0.7], "species'_gain_of_bader_electrons_with_the_hole": 0.72, "correction_for_the_hole's_images_already_included_eV": 2.43}}, {"line": "Ge 3d5/2", "atom": "Ge7", "which_is": "surface Ge bonded to 3 Ge, and to C of the species", "atoms_like_it_with_itself": 1, "bond_lengths_ang": {"Ge": [2.5, 2.5, 2.58], "species C": [1.97]}, "height_over_the_clean_face's_outermost_heavy_atom_ang": -0.7, "binding_energy_eV": {"r²SCAN": 34.41, "HSE06": 34.47, "PBEsol": 34.36}, "shifts": [{"from": "the substrate's own line", "eV": {"r²SCAN": 0.61, "HSE06": 0.65, "PBEsol": 0.54}, "initial-state_part_in_r²SCAN_eV": 0.41, "final-state_part_in_r²SCAN_eV": 0.2}], "in_r²SCAN": {"bader_charge_without_and_with_the_hole_e": [0.21, 0.1], "correction_for_the_hole's_images_already_included_eV": 2.38}}, {"line": "Ge 3d5/2", "atom": "Ge8", "which_is": "surface Ge bonded to 3 Ge, and to W of the species", "atoms_like_it_with_itself": 1, "bond_lengths_ang": {"Ge": [2.48, 2.48, 2.58], "species W": [2.64]}, "height_over_the_clean_face's_outermost_heavy_atom_ang": -0.2, "binding_energy_eV": {"r²SCAN": 33.78, "HSE06": 33.85, "PBEsol": 33.81}, "shifts": [{"from": "the substrate's own line", "eV": {"r²SCAN": -0.02, "HSE06": 0.03, "PBEsol": -0.01}, "initial-state_part_in_r²SCAN_eV": -0.06, "final-state_part_in_r²SCAN_eV": 0.04}], "in_r²SCAN": {"bader_charge_without_and_with_the_hole_e": [0.04, -0.28], "correction_for_the_hole's_images_already_included_eV": 2.42}}], "agreement_of_the_functionals": {"shifts_whose_sign_they_agree_on": 1, "shifts_whose_sign_they_disagree_on": 0, "other_shifts_within_0.1_eV_of_zero_in_one_or_more": 1, "their_mean_span": "0.08 eV, or 25% of the shifts' mean size"}, "clean_face's_top_atoms'_binding_energies_in_r²SCAN_eV": ["Ge bonded to 3 Ge, 0.0 Å deep: 33.29", "Ge bonded to 4 Ge, 1.6 Å deep: 33.65", "Ge bonded to 3 Ge, 0.8 Å deep: 33.86"], "structure": {"about": "In Å, with z along the outward normal. The atoms with lines are numbered, and the rest of the species and the slab's nearest atoms follow.", "cell_ang": [[11.313, 0.0, 0.0], [0.0, 11.313, 0.0], [0.0, 0.0, 25.0]], "atoms": ["W1 0.00 0.00 0.00", "C2 -3.32 3.30 -1.25", "O3 0.80 -0.79 2.94", "O4 2.08 2.35 -0.47", "C5 1.36 1.49 -0.24", "O6 -3.91 3.87 -0.47", "Ge7 -2.54 2.52 -2.89", "Ge8 -0.74 0.73 -2.43", "C 0.51 -0.50 1.87", "C -1.33 1.34 0.79", "O -2.07 2.09 1.24", "C 1.35 -1.36 -0.61", "O 2.16 -2.17 -0.84", "C -1.49 -1.35 -0.23", "O -2.36 -2.08 -0.45", "Ge -1.77 -0.98 -3.90", "Ge 0.97 1.76 -3.91", "Ge -4.61 1.52 -3.86", "Ge -1.54 4.60 -3.86", "Ge 3.16 -3.17 -2.96", "Ge 1.82 3.86 -2.98", "Ge -3.87 -1.83 -2.98", "Ge -3.17 0.32 -5.45", "Ge -0.34 3.16 -5.45"]}, "run_times": ["the ground state of a slab in VASP, in PBEsol and then r²SCAN, with its answer to a field (85 atoms): 1,065 s on 16 vCPUs (AMD EPYC).", "the ground state of a slab in VASP, in PBEsol and then r²SCAN and then HSE06 (85 atoms): 2,311 s on 16 vCPUs (AMD EPYC).", "a core hole of a slab in VASP, in PBEsol and then r²SCAN, 8 runs (85 atoms): 496 to 1,131 s each on 16 vCPUs (AMD EPYC).", "a core hole of a slab in VASP, in PBEsol and then r²SCAN and then HSE06, 8 runs (85 atoms): 1,779 to 3,193 s each on 16 vCPUs (AMD EPYC, Intel Xeon).", "a core hole of a slab in VASP, in r²SCAN (85 atoms): 684 s on 16 vCPUs (Intel Xeon).", "a core hole of a slab in VASP, in r²SCAN and then HSE06 (85 atoms): 2,693 s on 16 vCPUs (AMD EPYC)."]}